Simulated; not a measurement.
{"formula": "In5Sb", "space_group": "P-62m", "property": "Bader charges", "method": {"name": "r²SCAN, with Bader's analysis of the density", "program": "our DFT code", "known_error": "In our tests on over 100 crystals, our DFT code's and VASP's mean charges of an element differed by 0.01 e in the median, and by about 0.3 e at most, in perchlorates, where our DFT code's match a calculation with all the electrons."}, "notes": ["A Bader charge is not an oxidation state: in a salt it's usually smaller, and in an alloy it also counts how the atoms share the space.", "Our own script averages the atoms' charges, and gives any maximum of the density on a bond between two like atoms of a non-metal or metalloid to those atoms.", "Electrons between the atoms, as in an electride, count as an atom's unless the density has a maximum there.", "The values leave out spin–orbit coupling."], "values": {"mean_charges_e": {"In": 0.09, "Sb": -0.45}, "mean_basin_volumes_Å3": {"In": 26.0, "Sb": 31.4}}, "structure": {"cell": {"a": 5.76, "c": 5.611}, "sites": [["In", "2c", "1/3", "2/3", 0], ["In", "3g", 0.3324, 0, 0.5], ["Sb", "1a", 0, 0, 0]], "relaxed_in": "r²SCAN", "starting_structure": "a calculated one from the Alexandria database"}, "ground_state": {"method": "r²SCAN", "program": "our DFT code", "energy_above_hull_meV_per_atom": 141, "magnetic_order": "none"}, "run_times": {"this_property": ["Our DFT code, r²SCAN single point with Bader charges (6 atoms, 9×9×9 k-mesh): 16 s on 4 vCPUs (AMD EPYC)."]}}